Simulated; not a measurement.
{"formula": "Yb3Zn11", "space_group": "Immm", "property": "optical response and colour of a metal", "method": {"name": "r²SCAN", "program": "dft", "known_error": "In our tests on 21 metals, its reflectance near 633 nm missed the measured one by 4 percentage points in the median, but by 19 to 28 in copper, TiN and AuAl₂, and in an earlier test by 38 in VN."}, "notes": ["The spectrum is that of independent particles, without local fields or spin–orbit coupling. The free electrons' damping isn't calculated, but taken as 0.1 eV. The transitions between bands are smeared by 0.1 eV, and their lifetimes, which would smooth peaks and dips, are left out.", "A reflectance is a flat surface's at normal incidence, and the colour is that of its mirror reflection in daylight. They and ε are means over polarisations. The film is free-standing and has that mean ε, and the sunlight is AM1.5G. The sphere is far smaller than the wavelength, and a value for a range is a mean over photon energy.", "Correlation, which makes the electrons of a narrow f band heavier, is left out, so the real plasma energies are probably lower. r²SCAN misplaces the f levels of Yb, so the transitions from or to them are unreliable.", "The lowest plasmon is taken as the first energy at which ε₁ rises through zero with an ε₂ under 2, or under 5 if that zero is sharp. The strongest peak of energy loss can lie far higher. Over 8 eV ε₁ often grazes zero, so the plasmon can be many eV wide, and another zero could have counted. Its energy hasn't been tested against measurement.", "The remaining notes are on the crystal's structure and ground state.", "r²SCAN binds trivalent Yb too weakly, by about 0.6 eV for each Yb atom beyond its usual error, and divalent YbCl₂ by 0.4, in our tests against measurement. It also puts Yb's filled 4f levels too high, which narrows the gap of a compound of divalent Yb or closes it."], "caution": "The crystal's structure or ground state is in some doubt; see the notes after the results.", "structure": {"cell": {"a": 4.348, "b": 8.72, "c": 12.874}, "sites": [["Yb", "2a", 0, 0, 0], ["Yb", "4i", 0, 0, 0.2939], ["Zn", "2d", 0.5, 0, 0.5], ["Zn", "4h", 0, 0.1813, 0.5], ["Zn", "8l", 0, 0.286, 0.1364], ["Zn", "8l", 0, 0.3569, 0.3389]], "relaxed_in": "r²SCAN", "starting_structure": "a calculated one from the Materials Project"}, "values": {"unscreened_plasma_energy_of_free_electrons_eV": 3.82, "least_unscreened_plasma_energy_over_polarisations_eV": 3.46, "polarisation_of_plasmon_and_onset": "along a", "lowest_plasmon_eV": 12.72, "interband_onset_eV": null, "reflectance_percent": {"450 nm": 62, "550 nm": 63, "633 nm": 71, "650 nm": 71}, "permittivity_at_633_nm": {"ε1": -15, "ε2": 21}, "interband_ε2": {"0.5 eV": 101, "0.75 eV": 78, "1 eV": 51, "1.25 eV": 40, "1.5 eV": 32, "2 eV": 19, "3 eV": 12, "5 eV": 5.3}, "plasmonic_quality_−ε1/ε2_at_633_nm": 0.72, "colour_CIELAB": {"L*": 84, "a*": 3, "b*": 2, "C*": 4}, "sunlight_absorbed_by_an_opaque_piece_percent": 31, "daylight_through_a_10_nm_film_percent": 23, "width_of_hyperbolic_range_eV": 0.0, "absorption_of_a_small_sphere_in_water_um2_per_um3": {"400 to 700 nm": 15, "700 to 1350 nm": 3.6}, "mean_interband_ε2_from_800_to_2500_nm": 57}, "ground_state": {"method": "r²SCAN", "program": "dft", "energy_above_hull_meV_per_atom": 0, "magnetic_order": "none"}, "notes_on_the_results": {"notes": ["The free electrons' plasma energy is 3.82 eV (4.3 along a, 3.6 along b and 3.5 along c). The plasmon is given for light polarised along a, where the crystal conducts best. With the transitions between bands, the lowest plasmon lies at 12.72 eV, where that polarisation's ε₁ rises through zero and ε₂, with the free electrons' part, is 0.73.", "For light polarised along a, the ε₂ of the transitions between bands is already over 1 at 0.3 eV, the lowest energy that is looked at, so no onset is given. A clear window, in which it stays under 1 just above the plasmon, is looked for only where the plasmon lies under 5 eV.", "At 633 nm, by axis, ε is −14 + 15i along a, −22 + 27i along b and −9.9 + 22i along c. Depending on the polarisation, it reflects 71% along a, 75% along b and 65% along c, a contrast of 10 points.", "The absorption of a small sphere of it in water has no strong, clear peak between 0.5 and 5 eV, but rises to 103 μm² per μm³ by 5 eV. The sphere's plasmon needs ε₁ near −3.5 and a small ε₂.", "The remaining notes are on the crystal's structure and ground state.", "Spin–orbit coupling takes the ground state's density of states at the Fermi level from 0.56 to 1.16 per eV per atom. So large a change may come from a sharp peak, and is then unreliable."]}, "run_times": {"this_property": ["r²SCAN single point with independent-particle optics (14 atoms, 288 k-points, 87 empty bands): 60 min on 4 vCPUs (AMD EPYC)."]}}